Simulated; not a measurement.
{"formula": "KCaP3O9", "space_group": "P-6c2", "property": "band gap under pressure", "method": {"name": "r²SCAN, from cells of slightly less and more volume with the shape and atoms relaxed, at 0 K", "program": "dft", "known_error": "In our tests of r²SCAN on nine mostly stiff crystals without moments, the gap's dE/d ln V was on average 1.0 eV from the measured one and its dE/dP 7 meV per GPa, though a soft crystal's error per GPa can be many times that."}, "notes": ["The remaining notes are on the crystal's structure and ground state.", "The gap in r²SCAN is typically 20 to 30% too narrow, by our tests."], "structure": {"cell": {"a": 6.813, "c": 10.429}, "sites": [["K", "2a", 0, 0, 0], ["Ca", "2c", "1/3", "2/3", 0], ["P", "6k", 0.4352, 0.0641, 0.25], ["O", "6k", 0.4402, 0.3016, 0.25], ["O", "12l", 0.0541, 0.3845, 0.1275]], "relaxed_in": "r²SCAN", "starting_structure": "a measured one from the Crystallography Open Database"}, "values": {"gap_slope_with_pressure_meV_per_GPa": 69.3, "gap_slope_with_log_volume_eV": -3.33, "least_direct_gap_slope_with_log_volume_eV": -3.93, "hydrostatic_bulk_modulus_GPa": 48.1}, "ground_state": {"method": "r²SCAN", "program": "dft", "energy_above_hull_meV_per_atom": 1, "band_gap_eV": 5.86, "magnetic_order": "none"}, "notes_on_the_results": {"notes": ["With 2% less and more volume (steps of 0.02 in ln V), and the shape and atoms relaxed, the pressure changes by +1.02 and −0.90 GPa, which is a bulk modulus of 48.1 GPa. Each 1% of volume changes a by 0.36% and c by 0.28%.", "The r²SCAN gap changes by +66 meV when squeezed and by −67 meV when stretched, so dE/d ln V is −3.33 eV and dE/dP is 69.3 meV per GPa.", "The least direct gap changes by +79 meV when squeezed and by −79 meV when stretched, so its dE/d ln V is −3.93 eV and its dE/dP is 81.7 meV per GPa."]}, "run_times": {"this_property": ["r²SCAN relaxation in a fixed cell, 5 runs (28 atoms, 144 k-points): from 19 s (2 steps) to 46 s (5 steps) on 16 vCPUs (AMD EPYC), summing to 2.5 min.", "r²SCAN single point with band energies, 3 runs (28 atoms, 48 k-points, bands at 35 k-points): 19 to 22 s each on 16 vCPUs (AMD EPYC), summing to 61 s.", "Together these used 56 vCPU-minutes."]}}